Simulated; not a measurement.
{"formula": "LaInAs", "space_group": "P4/nmm", "property": "optical response and colour of a metal", "method": {"name": "r²SCAN+rVV10", "program": "dft", "known_error": "In our tests on 21 metals, its reflectance near 633 nm missed the measured one by 4 percentage points in the median, but by 19 to 28 in copper, TiN and AuAl₂, and in an earlier test by 38 in VN."}, "notes": ["The spectrum is that of independent particles, without local fields or spin–orbit coupling. The free electrons' damping isn't calculated, but taken as 0.1 eV. The transitions between bands are smeared by 0.1 eV, and their lifetimes, which would smooth peaks and dips, are left out.", "A reflectance is a flat surface's at normal incidence, and the colour is that of its mirror reflection in daylight. They and ε are means over polarisations. The film is free-standing and has that mean ε, and the sunlight is AM1.5G. The sphere is far smaller than the wavelength, and a value for a range is a mean over photon energy. The dip is the lowest clear local minimum from 390 to 750 nm, and its place is only rough.", "r²SCAN+rVV10 misplaces the f levels of La, so the transitions from or to them are unreliable.", "The lowest plasmon is taken as the first energy at which ε₁ rises through zero with an ε₂ under 2, or under 5 if that zero is sharp. The strongest peak of energy loss can lie far higher. Over 8 eV ε₁ often grazes zero, so the plasmon can be many eV wide, and another zero could have counted. Its energy hasn't been tested against measurement."], "values": {"unscreened_plasma_energy_of_free_electrons_eV": 4.68, "least_unscreened_plasma_energy_over_polarisations_eV": 2.23, "polarisation_of_plasmon_and_onset": "across c", "lowest_plasmon_eV": 12.73, "interband_onset_eV": null, "reflectance_percent": {"450 nm": 36, "550 nm": 34, "633 nm": 30, "650 nm": 30}, "permittivity_at_633_nm": {"ε1": 4.7, "ε2": 7.1}, "dip_in_reflectance": {"wavelength_nm": 640, "reflectance_percent": 30}, "interband_ε2": {"0.5 eV": 11, "0.75 eV": 13, "1 eV": 13, "1.25 eV": 14, "1.5 eV": 7.0, "2 eV": 7.1, "3 eV": 11, "5 eV": 8.3}, "colour_CIELAB": {"L*": 64, "a*": -2, "b*": -3, "C*": 4}, "sunlight_absorbed_by_an_opaque_piece_percent": 49, "daylight_through_a_10_nm_film_percent": 44, "width_of_hyperbolic_range_eV": 0.51, "absorption_of_a_small_sphere_in_water_um2_per_um3": {"400 to 700 nm": 16, "700 to 1350 nm": 13}, "mean_interband_ε2_from_800_to_2500_nm": 12}, "structure": {"origin_choice": 2, "cell": {"a": 4.341, "c": 8.977}, "sites": [["La", "2c", 0.25, 0.25, 0.1749], ["In", "2c", 0.25, 0.25, 0.5428], ["As", "2c", 0.25, 0.25, 0.8399]], "relaxed_in": "r²SCAN+rVV10", "starting_structure": "a calculated one from the Alexandria database"}, "ground_state": {"method": "r²SCAN+rVV10", "program": "dft", "energy_above_hull_meV_per_atom": 54, "magnetic_order": "none"}, "notes_on_the_results": {"notes": ["The free electrons' plasma energy is 4.68 eV (5.5 across c and 2.2 along c). The plasmon is given for light polarised across c, where the crystal conducts best. That polarisation's ε₁ first rises through zero at 1.82 eV, but with an ε₂ of 4.8 that is too damped to count as a plasmon. With such a loss a zero counts only if its width is under a fifth of its energy, and this one's width is 0.73 eV. The lowest zero that is sharp, or has little loss, is the plasmon at 12.73 eV.", "Up to 8 eV, the mean ε₂ of the transitions between bands has local peaks of 16 at 1.1 eV and 13 at 3.4 eV. For light polarised across c, the ε₂ of the transitions between bands is already over 1 at 0.3 eV, the lowest energy that is looked at, so no onset is given. A clear window, in which it stays under 1 just above the plasmon, is looked for only where the plasmon lies under 5 eV.", "At 633 nm, by axis, ε is 1.7 + 5.2i across c and 11 + 11i along c. Depending on the polarisation, it reflects 26% across c and 39% along c, a contrast of 13 points.", "Between 0.5 and 5 eV, a small sphere of it in water absorbs with its most prominent peak at 1.58 eV, where its cross-section for each volume is 28 μm² per μm³ and ε is −3.4 + 4.8i for the polarisation that absorbs most. By 5 eV that cross-section has risen further, to 57. The sphere's plasmon needs ε₁ near −3.5 and a small ε₂.", "From 0.50 eV to 1.01 eV the crystal is hyperbolic: ε₁ is negative for one polarisation and positive for another, and in both larger in size than ε₂. The loss matters least at 0.60 eV, where ε is −73 + 25i across c and 20 + 12i along c. Its lower end is set by the positive ε₁, and just beyond it ε is 11 + 11i along c. Its upper end is set by the positive ε₁, and just beyond it ε is 30 + 30i along c."]}, "run_times": {"this_property": ["r²SCAN+rVV10 single point with independent-particle optics (6 atoms, 384 k-points, 192-point k-mesh for the optics, 112 bands, k·p interpolation between the k-points): 32 s on 4 vCPUs (AMD EPYC)."]}}